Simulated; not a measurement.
{"formula": "Ce6Ni6P17", "space_group": "I-43m", "property": "relaxed structure and formation energy", "method": {"name": "r²SCAN", "program": "dft", "known_error": "On compounds other than oxides and halides in our tests, it missed measured formation enthalpies by 0.06 eV per atom and volumes by 1.6% on average. Its competing phases and elements may have used any of our builds. Put on one zero, their energies agreed within 0.13 meV per atom in nine of ten, but about one magnetic run in fifty ended in another state."}, "notes": ["A learned potential took the relaxation's first steps, and DFT finished it. No distortion of lower symmetry was looked for, except any that an order of spins or orbitals brings, so the crystal may be unstable against one.", "The hull is built from a list of measured and predicted phases of these elements, in the same method. Most of those were relaxed by a learned potential and then loosely by DFT, which in a few left the potential's cell as it was.", "In our tests the cohesive energies of 22 transition metals missed by 0.4 eV per atom on average, and a compound carries its elements' errors in proportion.", "The states at the Fermi level are averaged over about 0.1 eV.", "A label such as P1 counts that element's sites, in the structure's order.", "The formation energy is relative to fcc Ce, ferromagnetic fcc Ni and black P (measured enthalpies usually start from red P or else from white P, which lies higher).", "Our list of phases has no other structure of this formula, so none was compared.", "r²SCAN leaves the 4f electron of trivalent Ce at the Fermi level, which can make an insulator a metal. A partly filled 4f shell has several states in r²SCAN, and a calculation can end in one that is up to 0.1 eV per atom above the lowest.", "r²SCAN can give a metal moments that are too large, or that the real one lacks, and can choose the wrong order.", "The moment on Ce is the spin alone, without the orbital moment, which opposes the spin and is usually larger."], "caution": "Some of these results are doubtful; see the notes after them.", "values": {"formation_energy_eV_per_atom": -0.993, "energy_above_hull_meV_per_atom": 3, "cohesive_energy_eV_per_atom": 4.76, "band_gap_eV": 0.0, "states_at_fermi_level_per_eV_per_atom": 0.42, "unenhanced_sommerfeld_coefficient_mJ_per_K2_per_mol_of_atoms": 0.98, "density_g_per_cm3": 5.54, "volume_Å3_per_atom": 17.77, "magnetic_order": "ferrimagnetic", "kind_of_order_is_decided_in_this_method": false, "net_moment_μB_per_formula_unit": 1.89, "dimensions_of_bonding": 3, "is_polar": false, "nearest_neighbours_Å": {"Ni–P": 2.19, "P–P": 2.22, "Ce–P": 2.93}, "neighbours": {"Ce": "9 P at 2.93 to 3.20 Å and 4 Ni at 3.30 Å [4 more P at 4.01 to 4.10 Å]", "Ni": "4 P at 2.19 Å and 4 Ce at 3.30 Å", "P1": "6 Ce at 2.93 Å", "P2": "3 P at 2.22 Å and 3 Ce at 3.14 Å", "P3": "2 Ni at 2.19 Å, 1 P at 2.22 Å and 3 Ce (2 at 3.11 and 1 at 3.20 Å)"}, "shortest_distances_of_other_pairs_Å": {"Ni–Ni": 3.57}, "lowest_mixture_of_other_formulas": [{"formula": "NiP2", "space_group": "Pnnm", "share_of_atoms": 0.517, "formation_energy_eV_per_atom": -0.436, "structure_is_by_analogy": true}, {"formula": "CeP", "space_group": "Fm-3m", "share_of_atoms": 0.345, "formation_energy_eV_per_atom": -1.767, "structure_is_from": "the Materials Project"}, {"formula": "CeNiP2", "space_group": "I-4m2", "share_of_atoms": 0.138, "formation_energy_eV_per_atom": -1.168, "structure_is_by_analogy": true}], "energy_above_that_mixture_meV_per_atom": 3}, "structure": {"cell": {"a": 10.101}, "sites": [["Ce", "12e", 0.2896, 0, 0], ["Ni", "12d", 0.25, 0.5, 0], ["P", "2a", 0, 0, 0], ["P", "8c", 0.213, 0.213, 0.213], ["P", "24g", 0.2001, 0.2001, 0.4323]], "relaxed_in": "r²SCAN", "before_relaxation": {"source": "a calculated one from the Materials Project", "space_group": "I-43m", "cell": {"a": 10.004}, "sites": [["Ce", "12e", 0.2903, 0, 0], ["Ni", "12d", 0.25, 0.5, 0], ["P", "2a", 0, 0, 0], ["P", "8c", 0.2103, 0.2103, 0.2103], ["P", "24g", 0.2016, 0.2016, 0.4327]]}}, "measured": ["The measured magnetic order of its Ce atoms is antiferromagnetic, from magnetisation, heat capacity and resistivity, on powders and single crystals, at low temperature (Franco et al., Physical Review B, 2024).", "The measured Néel temperature of its Ce atoms is 0.9 K, in a field of 1 kOe, from an inflection in the magnetisation (Franco et al., Physical Review B, 2024).", "The measured effective moment of the f ion is 2.52 μB, fitted above 200 K, from a Curie–Weiss fit, on a powder (Franco et al., Physical Review B, 2024).", "A real order can be non-collinear, or repeat over a longer distance than any of the few arrangements that are calculated."], "notes_on_the_results": {"notes": ["Through its 9 P, Ce shares faces with 4 Ce, edges with 4 Ni, and corners with 9 Ce and 4 Ni. Through its 4 P, Ni shares edges with 4 Ce, and corners with 4 Ce and 4 Ni (Ni–P–Ni 109°).", "The NiP₂ in the mixture lies 20 meV per atom below a measured form, which is in space group C2/c (COD 1526196).", "The relaxed crystal is itself among the listed phases, one from the Materials Project, and the Materials Project or the COD lists a sample in its space group.", "The magnetic order is undecided, since the lowest states are too close to rank with confidence."]}, "run_times": {"relaxation_and_ground_state": ["r²SCAN single point (29 atoms, 3×3×3 k-mesh, spin-polarised): 3.7 min on 4 vCPUs (AMD EPYC).", "r²SCAN single point, 17 runs (spin-polarised): from 79 s (29 atoms, 128 k-points, light settings) to 27 min (29 atoms, 5×5×5 k-mesh, light settings) on 16 vCPUs (AMD EPYC), summing to 3.0 h.", "r²SCAN single point, 3 runs (29 atoms, spin-polarised): from 13 min to 50 min (both of those: 192 k-points) on 32 vCPUs (AMD EPYC), summing to 92 min.", "r²SCAN relaxation (29 atoms, 5×5×5 k-mesh, spin-polarised, 6 steps): 6.6 min on 16 vCPUs (AMD EPYC).", "r²SCAN relaxation, 6 runs (29 atoms, spin-polarised): from 27 min (72 k-points, 7 steps) to 60 min (192 k-points, 5 steps) on 32 vCPUs (AMD EPYC), summing to 4.0 h.", "r²SCAN single point (29 atoms, 5×5×5 k-mesh, light settings): 21 s on 4 vCPUs (AMD EPYC).", "r²SCAN single point, 2 runs (29 atoms, 5×5×5 k-mesh, spin-polarised, light settings): 95 s to 2.1 min each on 16 vCPUs (AMD EPYC).", "r²SCAN relaxation, with its SCF unconverged, 6 runs (29 atoms, spin-polarised): from 8.1 min (72 k-points) to 23 min (192 k-points) on 16 vCPUs (AMD EPYC), summing to 87 min.", "r²SCAN single point, with its SCF unconverged (29 atoms, 192 k-points, spin-polarised): 19 min on 16 vCPUs (AMD EPYC).", "r²SCAN relaxation, 2 runs (29 atoms, spin-polarised): 2.3 min (72 k-points, 5 steps) and 7.4 min (192 k-points, 4 steps) on 16 vCPUs (AMD EPYC).", "r²SCAN single point with band energies, with its SCF unconverged (29 atoms, 192 k-points, bands at 152 k-points, spin-polarised): 21 min on 16 vCPUs (AMD EPYC).", "r²SCAN single point with band energies (29 atoms, 192 k-points, bands at 152 k-points, spin-polarised): 20 min on 16 vCPUs (AMD EPYC).", "Together these used 268 vCPU-hours."]}}